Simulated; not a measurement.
{"material": "amorphous Ge₁₆Ga₅Se₇₉", "family": "infrared chalcogenide glasses", "design": {"base": "Se", "second": "Ga", "second_percent": 5, "third": "Ge", "third_percent": 16, "fourth": null, "fourth_percent": 0}, "nominal_atomic_percent": {"Ga": 5.0, "Ge": 16.0, "Se": 79.0}, "method": "One cell of this glass, which learned potentials quenched from the melt and DFT then relaxed. One cell's values scatter about the glass's. The melts were cooled under a load, which was chosen to bring six trial glasses near their measured densities. So fast a quench leaves more disorder than a real glass has, and the composition may really crystallise or unmix. VASP then calculated the cells in r²SCAN+rVV10 at one k-point, without spin. A cell counts as relaxed if no force is over 0.15 eV/Å. A learned potential proposes how the ions follow a strain or a field, and directions in which it slides are pinned. That can leave one cell's modulus a fifth too high. The moduli are Voigt's averages, an upper bound. Neighbours are counted within 0.4 Å of the sum of their covalent radii but not across four-membered rings, and their means are over the atoms. The mean bond length averages each kind of bond's median. The formation energy is from the elements' crystals and molecules, whose runs had their own cutoff and k-meshes, with no correction. The electrons' responses are plain r²SCAN's. The spectrum is of independent electrons on a finer mesh, with the empty bands raised by HSE06's shift. Tauc's line is fitted where α is 100,000 to 400,000 per cm. The index is at 1550 nm, from that spectrum alone. The index leaves out the defects' absorption, below the Tauc gap or under 0.25 eV in r²SCAN. A nearly gapless cell's index can be a fifth from the others'.", "check_against_measurements": {"summary": "Against measurements on chalcogenide films and glasses, this method's mean error, and its root-mean-square error in a change, were: density 3% low and 4% (32 cases, and 1 with no value); Young's modulus 14% low and 20% (32 cases); index 7% high and 11% (18 cases); dielectric constant κ 4% high and 24% (8 cases, and 2 with no value); Tauc gap 22% low and 29% (27 cases). Over amorphous materials of all sorts, they were 1% high and 2% for 50 bond lengths, and 1% high and 13% for 53 coordination numbers. Between like materials the Tauc gap did no better than predicting no change. There were too few cases to judge dielectric constant κ. No formation energy or thermal conductivity was compared.", "properties": {"density": {"bar": "met", "least_change_taken_as_resolved": "10%"}, "Young's modulus": {"bar": "missed, with an error in a change of 20%, against a bar of 13% and 44% for predicting no change", "least_change_taken_as_resolved": "22%"}, "refractive index": {"bar": "missed, with an error in a change of 11%, against a bar of 3.5% and 22% for predicting no change", "least_change_taken_as_resolved": "13%"}, "mean bond length": {"bar": "missed, with an error in a change of 2.7% among films, against a bar of 2% and 22% for predicting no change", "least_change_taken_as_resolved": "4%"}, "mean coordination number": {"bar": "missed, with an error in a change of 13% (15% among films), against a bar of 10% and 69% for predicting no change", "least_change_taken_as_resolved": "17%"}}, "failed": {"Tauc gap, between like materials": "an error in a change of 29%, against a bar of 9% and 24% for predicting no change"}}, "atoms_in_the_cell": {"Ga": 4, "Ge": 16, "Se": 77}, "density_g_per_cm3": 4.3, "youngs_modulus_gpa": 16.44, "mean_coordination": 2.454, "mean_bond_length_angstrom": 2.379, "formation_energy_ev_per_atom": -0.127, "static_dielectric_constant": 10.849, "refractive_index": 2.607, "tauc_gap_ev": 1.705, "bulk_modulus_gpa": 12.914, "shear_modulus_gpa": 6.383, "electronic_dielectric_constant": 7.741, "hse06_gap_between_levels_at_gamma_ev": 0.62, "failures": [], "structure_from_the_learned_potential": {"cubic_cell_side_angstrom": 14.188, "positions_angstrom": {"Ga": [[12.481, 6.959, 8.809], [7.313, 1.73, 7.757], [5.085, 7.52, 8.613], [10.676, 4.382, 12.668]], "Ge": [[8.957, 0.1, 5.094], [6.97, 4.983, 6.578], [3.067, 13.693, 9.8], [5.021, 9.247, 11.131], [5.464, 8.904, 3.432], [8.373, 3.723, 0.358], [8.402, 10.262, 11.7], [11.655, 0.965, 11.333], [0.388, 11.388, 8.506], [0.016, 4.431, 7.385], [3.511, 0.326, 2.472], [5.247, 1.954, 0.527], [1.635, 10.499, 11.775], [10.129, 8.494, 7.971], [3.192, 11.524, 3.843], [3.586, 4.31, 7.544]], "Se": [[13.939, 6.234, 10.58], [4.374, 13.959, 0.324], [4.545, 13.409, 4.281], [8.712, 4.235, 5.089], [12.596, 12.238, 9.502], [8.524, 7.868, 11.987], [4.877, 3.492, 12.925], [13.328, 1.953, 5.107], [8.062, 9.643, 8.278], [8.888, 11.366, 9.631], [10.156, 6.564, 2.527], [10.16, 0.952, 3.205], [11.843, 9.203, 9.418], [5.883, 7.068, 10.861], [12.306, 3.036, 6.891], [10.183, 13.851, 7.084], [13.075, 3.556, 3.402], [12.426, 0.051, 13.412], [8.961, 8.657, 2.332], [2.074, 12.888, 7.791], [6.213, 10.842, 12.422], [9.157, 13.351, 13.274], [1.025, 4.267, 2.818], [7.556, 1.539, 0.759], [8.825, 12.0, 2.368], [13.793, 6.663, 6.823], [1.218, 4.441, 12.998], [3.954, 9.669, 5.127], [1.805, 3.233, 6.402], [11.897, 13.65, 3.415], [5.404, 13.365, 9.954], [0.665, 4.282, 9.655], [1.177, 13.969, 2.447], [7.674, 8.522, 4.287], [4.345, 2.971, 9.447], [10.912, 8.876, 5.683], [5.693, 10.577, 1.764], [1.345, 7.923, 1.18], [3.021, 6.538, 8.021], [11.135, 11.739, 2.14], [4.144, 2.605, 2.525], [6.183, 6.75, 0.818], [6.776, 7.31, 6.888], [0.413, 0.863, 13.207], [0.963, 12.333, 4.191], [8.284, 4.555, 12.362], [10.259, 6.057, 4.782], [11.831, 6.513, 12.477], [11.924, 3.249, 10.993], [7.123, 3.959, 8.705], [7.169, 4.979, 2.023], [9.393, 0.167, 11.133], [1.597, 6.129, 4.161], [4.674, 9.89, 8.906], [3.144, 8.873, 12.584], [3.385, 10.875, 1.546], [13.804, 8.5, 13.957], [4.472, 6.987, 2.408], [4.984, 4.134, 5.616], [5.906, 14.009, 7.749], [1.098, 9.502, 9.721], [0.003, 10.331, 6.372], [10.024, 11.149, 13.191], [9.633, 1.57, 8.328], [2.41, 1.785, 10.157], [3.328, 4.95, 13.88], [0.162, 2.907, 0.213], [10.683, 3.53, 0.736], [10.273, 7.924, 13.589], [7.142, 1.581, 5.3], [8.447, 11.969, 4.656], [11.972, 10.936, 5.883], [14.112, 10.78, 13.413], [13.094, 0.368, 9.525], [0.293, 7.854, 3.319], [10.22, 6.175, 8.373], [2.307, 12.764, 11.864]]}}, "structure_relaxed_by_dft": {"cubic_cell_side_angstrom": 14.268, "positions_angstrom": {"Ga": [[12.568, 7.227, 8.816], [7.341, 1.562, 7.72], [5.208, 7.556, 8.677], [10.487, 4.188, 12.68]], "Ge": [[9.067, 0.028, 4.975], [6.966, 4.807, 6.583], [2.979, 13.865, 9.859], [5.143, 9.307, 11.189], [5.362, 8.851, 3.613], [8.394, 3.686, 0.484], [8.564, 10.373, 11.615], [11.698, 0.93, 11.325], [0.359, 11.489, 8.544], [14.264, 4.631, 7.64], [3.543, 0.184, 2.428], [5.185, 1.972, 0.549], [1.712, 10.6, 11.82], [10.206, 8.638, 7.88], [3.179, 11.511, 3.846], [3.621, 4.314, 7.669]], "Se": [[13.964, 6.578, 10.791], [4.459, 14.005, 0.27], [4.578, 13.384, 4.262], [8.763, 4.094, 5.083], [12.622, 12.38, 9.444], [8.781, 7.956, 11.747], [4.771, 3.588, 13.106], [13.129, 2.348, 5.256], [8.133, 9.783, 8.156], [8.894, 11.518, 9.522], [10.053, 6.685, 2.564], [10.217, 0.896, 3.057], [11.829, 9.436, 9.397], [6.017, 7.116, 10.927], [12.281, 3.39, 7.165], [10.323, 13.864, 6.955], [13.163, 4.02, 3.588], [12.407, 0.126, 13.469], [8.547, 8.443, 2.218], [2.027, 13.024, 7.837], [6.415, 10.808, 12.527], [9.188, 13.404, 13.263], [1.119, 4.458, 3.071], [7.522, 1.521, 0.757], [9.112, 11.778, 2.312], [14.052, 6.873, 6.993], [1.081, 4.507, 13.331], [3.844, 9.659, 5.238], [1.705, 3.307, 6.697], [12.01, 13.712, 3.371], [5.317, 13.511, 10.016], [0.567, 4.581, 10.011], [1.269, 13.748, 2.19], [7.495, 8.107, 4.447], [4.335, 2.987, 9.579], [11.048, 8.952, 5.61], [5.787, 10.475, 1.944], [1.373, 7.979, 1.14], [3.149, 6.58, 8.075], [11.464, 11.878, 1.976], [4.085, 2.502, 2.573], [6.323, 6.696, 1.026], [7.003, 7.162, 6.985], [0.331, 0.93, 13.36], [0.96, 12.338, 4.105], [8.14, 4.615, 12.61], [10.131, 6.061, 4.851], [11.994, 6.232, 12.686], [11.765, 3.262, 10.947], [7.176, 3.809, 8.7], [7.198, 4.909, 2.224], [9.44, 0.101, 11.094], [1.795, 6.437, 4.244], [4.786, 9.925, 8.954], [3.261, 9.013, 12.664], [3.502, 10.827, 1.568], [13.911, 8.598, 14.014], [4.454, 6.891, 2.513], [4.919, 4.11, 5.655], [5.852, 13.985, 7.771], [1.157, 9.609, 9.763], [0.06, 10.4, 6.41], [10.221, 11.273, 13.084], [9.682, 1.446, 8.254], [2.346, 1.884, 10.278], [3.213, 5.009, 14.128], [0.16, 2.871, 0.457], [10.732, 3.558, 0.729], [10.719, 8.104, 13.158], [7.222, 1.47, 5.232], [8.734, 11.916, 4.595], [12.125, 10.999, 5.803], [14.252, 10.861, 13.454], [13.22, 0.428, 9.57], [0.437, 8.095, 3.35], [10.37, 6.308, 8.403], [2.201, 12.91, 11.9]]}}, "run_times": ["melt and quench on a learned NEP in LAMMPS, and an anneal on PET-MAD-S 1.6, 6 runs (97 to 102 atoms): 894 to 987 s each on 4 vCPUs (AMD EPYC).", "r²SCAN+rVV10 relaxation in VASP, 6 runs (97 to 102 atoms): 363 to 1,279 s each on 16 vCPUs (AMD EPYC, Intel Xeon).", "r²SCAN response to a field in VASP, 2 runs (97 to 102 atoms): 3,907 to 4,319 s each on 16 vCPUs (AMD EPYC).", "r²SCAN+rVV10 force constants in VASP, 2 runs (97 to 102 atoms): 488 to 1,680 s each on 16 vCPUs (AMD EPYC).", "r²SCAN+rVV10 elastic constants in VASP, 6 runs (97 to 102 atoms): 1,107 to 1,842 s each on 16 vCPUs (AMD EPYC).", "HSE06 levels in VASP, 4 runs (97 to 102 atoms): 284 to 1,040 s each on 16 vCPUs (AMD EPYC).", "r²SCAN optical spectrum in VASP, 4 runs (97 to 102 atoms): 727 to 1,242 s each on 16 vCPUs (AMD EPYC).", "r²SCAN response to a field in VASP, with no result, 2 runs: 124 to 136 s each on 16 vCPUs (AMD EPYC)."]}